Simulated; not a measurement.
{"formula": "Na2La2PaSe6", "space_group": "C2/m", "property": "relaxed structure and formation energy", "method": {"name": "r²SCAN+rVV10", "program": "dft", "known_error": "On compounds of Pa to Cm in our tests, with or without rVV10, it missed over 50 measured formation enthalpies by 0.07 to 0.08 eV per atom and 147 volumes by 2.2% on average. Its competing phases and elements may have used any of our builds. Put on one zero, their energies agreed within 0.13 meV per atom in nine of ten, but about one magnetic run in fifty ended in another state."}, "notes": ["A learned potential took the relaxation's first steps, and DFT finished it. No distortion of lower symmetry was looked for, except any that an order of spins or orbitals brings, so the crystal may be unstable against one.", "The values with spin–orbit coupling rest on a further run, with no atom moved and the spins started along c. All the others leave it out. With Pa to Cm we haven't tested the coupling's effect on the formation energy against measurement, and it can differ much between functionals and between programs.", "The hull is built from a list of measured and predicted phases of these elements, in the same method. Most of those were relaxed by a learned potential and then loosely by DFT, which in a few left the potential's cell as it was.", "In our tests the cohesive energies of Th to Cm missed by up to 1 eV per atom.", "A label such as Se1 counts that element's sites, in the structure's order.", "The formation energy is relative to bcc Na, double hcp La, tetragonal Pa and trigonal Se.", "Our list of phases has no other structure of this formula, so none was compared.", "Few compounds of Pa have been made, so a missing competing phase is likelier than usual.", "A partly filled 5f shell has several states in r²SCAN, and a calculation can end in one that is up to 0.1 eV per atom above the lowest, with another gap and another ranking of the magnetic orders.", "The moments on protactinium are the spins alone, without the orbital moment, which opposes the spin and is usually as large or larger. The real moments on protactinium, and their order, may be quite different, or they may vanish.", "Protactinium has no stable isotope, so this crystal is radioactive.", "With spin–orbit coupling a gap in r²SCAN+rVV10 is usually too narrow, so it needn't be nearer the real one than the gap without.", "r²SCAN+rVV10 can choose the wrong magnetic order, or give one to a crystal that really has none."], "caution": "Some of these results are doubtful; see the notes after them.", "values": {"formation_energy_eV_per_atom": -1.88, "energy_above_hull_meV_per_atom": 63, "cohesive_energy_eV_per_atom": 4.95, "band_gap_eV": 0.79, "gap_is_direct": false, "least_direct_gap_eV": 0.8, "density_g_per_cm3": 5.22, "volume_Å3_per_atom": 29.75, "magnetic_order": "ferromagnetic", "kind_of_order_is_decided_in_this_method": false, "net_moment_μB_per_formula_unit": 1.0, "formation_energy_with_spin_orbit_eV_per_atom": -1.88, "band_gap_with_spin_orbit_eV": 0.64, "dimensions_of_bonding": 3, "is_polar": false, "nearest_neighbours_Å": {"Pa–Se": 2.85, "La–Se": 3.0, "Na–Se": 3.02}, "neighbours": {"Na": "6 Se (2 at 3.02, 2 at 3.03 and 2 at 3.10 Å) [NaSe₆ octahedron]", "La": "6 Se (4 at 3.00 and 2 at 3.02 Å) [LaSe₆ octahedron, angles 83 to 96°]", "Pa": "6 Se (2 at 2.85 and 4 at 2.89 Å) [PaSe₆ octahedron]", "Se1": "1 Pa at 2.85 Å, 2 La at 3.00 Å and 2 Na at 3.03 Å", "Se2": "1 Pa at 2.89 Å, 2 La at 3.00 and 3.02 Å and 2 Na at 3.02 and 3.10 Å"}, "lowest_mixture_of_other_formulas": [{"formula": "Na2PaSe3", "space_group": "C2/m", "share_of_atoms": 0.455, "formation_energy_eV_per_atom": -1.581, "structure_is_from": "OQMD"}, {"formula": "NaLa5Se8", "space_group": "I-4", "share_of_atoms": 0.424, "formation_energy_eV_per_atom": -2.276, "structure_is_from": "OQMD"}, {"formula": "La2PaSe5", "space_group": "Pnma", "share_of_atoms": 0.121, "formation_energy_eV_per_atom": -2.133, "structure_is_by_analogy": true}], "energy_above_that_mixture_meV_per_atom": 63}, "structure": {"cell": {"a": 7.527, "b": 12.883, "c": 7.193, "beta": 110.24}, "sites": [["Na", "4g", 0, 0.1695, 0], ["La", "4h", 0, 0.3352, 0.5], ["Pa", "2c", 0, 0, 0.5], ["Se", "4i", 0.236, 0, 0.2632], ["Se", "8j", 0.2372, 0.1618, 0.7365]], "relaxed_in": "r²SCAN+rVV10", "before_relaxation": {"source": "a calculated one from the Alexandria database", "space_group": "C2/m", "cell": {"a": 7.561, "b": 12.929, "c": 7.396, "beta": 109.56}, "sites": [["Na", "4g", 0, 0.1684, 0], ["La", "4h", 0, 0.3349, 0.5], ["Pa", "2c", 0, 0, 0.5], ["Se", "4i", 0.2377, 0, 0.2705], ["Se", "8j", 0.2334, 0.1613, 0.7291]]}}, "notes_on_the_results": {"notes": ["Through its 6 Se, Na shares edges with 3 Na, 4 La and 2 Pa, and corners with 4 La and 2 Pa. Through its 6 Se, La shares edges with 4 Na, 3 La and 3 Pa, and corners with 4 Na. Through its 6 Se, Pa shares edges with 4 Na and 6 La, and corners with 4 Na.", "The magnetic order is undecided, since the lowest states are too close to rank with confidence. The spins lie 7.2 Å or more apart and hardly couple, so they would be paramagnetic at all but the lowest temperatures.", "The band gap is indirect, from Γ to the zone-boundary point k = (0, 1, 0). Both edges of the gap belong to the majority spin. The least direct gap within one spin lies at the zone-boundary point k = (0, 1, 0). r²SCAN puts the filled 5f levels of protactinium too high and the empty ones too low, so the real gap may be much wider than r²SCAN's. Here k is in the reciprocal axes of the conventional cell."]}, "run_times": {"relaxation_and_ground_state": ["The learned potential PET-MAD, first guess at the structure, which DFT may not use (11 atoms): 13 s on 4 vCPUs (AMD EPYC).", "r²SCAN+rVV10 single point, 2 runs (11 atoms): 18 s (4×4×4 k-mesh, light settings) and 99 s (30 k-points, spin-polarised) on 4 vCPUs (Intel Xeon).", "r²SCAN+rVV10 single point, 10 runs (spin-polarised): from 13 s (11 atoms, 4×4×4 k-mesh, light settings) to 35 s (22 atoms, 32 k-points, light settings) on 16 vCPUs (Intel Xeon), summing to 3.9 min.", "r²SCAN+rVV10 relaxation (11 atoms, 4×4×4 k-mesh, spin-polarised, 5 steps): 24 s on 16 vCPUs (Intel Xeon).", "r²SCAN+rVV10 single point with band energies, 3 runs (11 atoms, spin-polarised): from 14 s (36 k-points, bands at 13 k-points) to 37 s (150 k-points, bands at 148 k-points) on 16 vCPUs (Intel Xeon), summing to 78 s.", "r²SCAN+rVV10+SOC single point with band energies, 2 runs (11 atoms, 36 k-points): 40 s (bands at 13 k-points) and 59 s (with a search for the band edges over many further k-points) on 16 vCPUs (Intel Xeon).", "Together these used 2.1 vCPU-hours."]}}